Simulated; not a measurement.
{"formula": "TiSnSe", "space_group": "P4/nmm", "property": "electric field gradients and quadrupole couplings", "method": {"name": "r²SCAN", "program": "dft", "known_error": "In our tests on 74 crystals, none a known magnet or with a U, 83 quadrupole couplings lay typically 10% from the measured ones, but small ones can be far off, and in four salts with nearly degenerate d orbitals Fe's Mössbauer splittings were mostly 1.6 to 3 times too large."}, "notes": ["The gradients are for atoms at rest. Vzz is the tensor's principal value of largest size. A coupling is the size of eQVzz/h, for the isotope's tabulated quadrupole moment Q (Stone, IAEA, INDC(NDS)-0833, 2021).", "Spin–orbit coupling is left out, which can move the gradients at and beside Sn. In our tests it moved some heavy elements' by next to nothing, and Bi's in Bi₂Se₃ by over half.", "The gradients are those of the magnetic state, whose order, uneven filling of the orbitals or slight distortion can give a site a gradient or an asymmetry that the structure's symmetry forbids. Where it makes a site's atoms differ, the largest is given. An NQR line leaves out the hyperfine field of that order, which would split it."], "caution": "Some of these results are doubtful; see the notes after them.", "structure": {"origin_choice": 2, "cell": {"a": 3.899, "c": 8.027}, "sites": [["Ti", "2c", 0.25, 0.25, 0.2829], ["Sn", "2a", 0.75, 0.25, 0], ["Se", "2c", 0.25, 0.25, 0.6182]], "relaxed_in": "r²SCAN", "starting_structure": "a guess, made by putting other elements into a known structure and scaling its cell"}, "values": {"sites": {"Ti": {"Vzz_1e21_V_per_m2": -5.06, "asymmetry": 0.0, "Vzz_axis": "along c (towards a neighbouring Se)", "isotope": "49Ti", "quadrupole_coupling_size_MHz": 30.2, "highest_NQR_line_MHz": 6.48}, "Sn": {"Vzz_1e21_V_per_m2": -12.8, "asymmetry": 0.0}, "Se": {"Vzz_1e21_V_per_m2": -5.53, "asymmetry": 0.0}}}, "ground_state": {"method": "r²SCAN", "program": "dft", "energy_above_hull_meV_per_atom": 287, "magnetic_order": "ferromagnetic", "kind_of_order_is_decided_in_this_method": false}, "notes_on_the_results": {"notes": ["At Sn and Se, a coarser mesh of k-points may change the gradient by up to a quarter, or by 0.04 × 10²¹ V/m² where it is small.", "The remaining notes are on the crystal's structure and ground state.", "The magnetic order is undecided, since the lowest states are too close to rank with confidence. DFT often gives a metal weak moments that the real one lacks, so this one's may not be real."]}, "run_times": {"this_property": ["r²SCAN single point with electric field gradients, 2 runs (6 atoms, spin-polarised): 28 s (1,536 k-points) and 41 s (3,150 k-points) on 16 vCPUs (AMD EPYC)."]}}